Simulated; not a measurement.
{"formula": "Cs2AmNb2O7", "space_group": "Cmcm", "property": "magnetic ground state among collinear orders", "method": {"name": "r²SCAN", "program": "dft", "known_error": "On compounds of Ce, Yb and the actinides in our tests, it told rightly whether a magnet has a net moment or is an antiferromagnet in 29 of 41, and gave moments to 30 of 43 that have no magnetic order."}, "notes": ["The moments are spins alone, and a site's is that within a sphere whose radius is about 0.4 of its atom's shortest bond.", "The values with spin–orbit coupling rest on a further run, with no atom moved and the spins started along c. All the others leave it out.", "Nearly all the compounds of Am from which the hull is built are copies of like elements' compounds, so a missing competing phase is likelier than usual.", "A partly filled 5f shell has several states in r²SCAN, and a calculation can end in one that is up to 0.1 eV per atom above the lowest, with another gap and another ranking of the magnetic orders. In our tests against measurement, r²SCAN bound trivalent americium too weakly, by about 0.8 eV for each Am atom, and tetravalent by 0.4. So it can make americium divalent where it really isn't.", "The moments on americium are the spins alone, without the orbital moment. In trivalent americium, the usual kind, the orbital moment cancels the spin, so americium may really have no moment.", "r²SCAN puts the filled 5f levels of americium too high and the empty ones too low, which can close a gap.", "Without a U, r²SCAN can turn an insulating oxide or halide with moments into a metal.", "r²SCAN can give a metal moments that are too large, or that the real one lacks, and can choose the wrong order."], "caution": "Some of these results are doubtful; see the notes after them.", "values": {"magnetic_order": "antiferromagnetic", "kind_of_order_is_decided_in_this_method": true, "net_moment_μB_per_formula_unit": 0.0, "site_moments_μB": {"Am": [6.0, -6.0]}, "with_spin_orbit": {"sizes_of_spin_moments_μB": {"Am": 5.78}}, "without_it_on_the_same_k_points": {"sizes_of_spin_moments_μB": {"Am": 6.0}}, "list_of_orders": [{"order": "the ground state's order (spins opposed in all of the Am–Am pairs at 3.96 Å, all at 4.10 Å, none of the bridged Am–Am pairs at 5.69 Å and all of the Am–Am pairs at 12.33 Å)", "energy_meV_per_magnetic_atom": -2.4}, {"order": "parallel spins", "energy_meV_per_magnetic_atom": 0}, {"order": "spins opposed in none of the Am–Am pairs at 3.96 Å, none at 4.10 Å, none of the bridged Am–Am pairs at 5.69 Å and all of the Am–Am pairs at 12.33 Å", "energy_meV_per_magnetic_atom": 0.1}, {"order": "spins opposed in half of the Am–Am pairs at 3.96 Å, half at 4.10 Å, all of the bridged Am–Am pairs at 5.69 Å and half of the Am–Am pairs at 12.33 Å", "energy_meV_per_magnetic_atom": 2.5}]}, "structure": {"cell": {"a": 23.989, "b": 5.701, "c": 5.689}, "sites": [["Cs", "8g", 0.1905, 0.23, 0.25], ["Am", "4c", 0, 0.2414, 0.25], ["Nb", "8g", 0.0864, 0.7484, 0.25], ["O", "4c", 0, 0.8055, 0.25], ["O", "8e", 0.085, 0, 0], ["O", "8e", 0.4305, 0, 0], ["O", "8g", 0.1629, 0.7178, 0.25]], "relaxed_in": "r²SCAN", "starting_structure": "a guess, made by putting other elements into another crystal's structure, with its cell estimated from like compounds, by learned potentials and a fit to DFT's volumes"}, "ground_state": {"method": "r²SCAN", "program": "dft", "energy_above_hull_meV_per_atom": 0}, "notes_on_the_results": {"notes": ["By their coarse meshes of k-points, the list's energies can be several meV off.", "Spins are opposed in all of the Am–Am pairs at 3.96 Å and in all at 4.10 Å. The spins form alternating (001) layers, 2.8 Å apart. The pairs that O bridges at over 140° are Am–O–Am at 5.69 Å (169°), all parallel.", "This is the lowest state found from 15 collinear starts. The list's distances and energies, per Am, are from rougher runs with fewer k-points, on the structure relaxed from parallel spins. With the full k-points, and relaxed only where that promised a gain, this state lies 5.7 meV per Am below parallel spins. Relaxing this order promised next to no gain, so its structure is the one to which the parallel start relaxed. The list leaves out further states, from +11.7 up.", "Spin–orbit coupling takes the ground state's density of states at the Fermi level from 0.25 to 0.50 per eV per atom. So large a change may come from a sharp peak, and is then unreliable."]}}